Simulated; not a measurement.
{"formula": "Al2SbP", "space_group": "P-4m2", "property": "dielectric response", "method": {"name": "r²SCAN perturbation theory for the field, and r²SCAN+rVV10 finite displacements for the vibrations, at 0 K", "program": "dft", "known_error": "In our tests against measurements, in r²SCAN, electronic permittivities of main-group and closed-shell compounds were typically 4% too high (65 crystals), and static ones under 20 were 4% off (85, mostly measured at room temperature)."}, "notes": ["In our tests on crystals that have gaps under 1.5 eV and no Pb or Bi, the electronic permittivity was up to 40% off.", "The indices and the reflectance, at normal incidence, hold well below the gap and above the vibrations, and the polarisability is by Clausius and Mossotti's relation. A single permittivity is a mean over directions, and the single index and the reflectance follow from the mean electronic permittivity. The principal indices are listed lowest first, and the birefringence is their spread.", "Tensors have x along a and y in the plane of a and b, and a Born tensor is that of the atom at its site's listed position, with a row for each direction of the field.", "The listed frequencies are harmonic, at Γ and transverse, with each degenerate set given once. Stability away from Γ wasn't calculated.", "The static permittivity is for a cell that keeps its shape, so it leaves out any part from a piezoelectric strain.", "The values leave out spin–orbit coupling.", "The remaining notes are on the crystal's structure and ground state.", "Without spin–orbit coupling, a narrow gap in r²SCAN+rVV10 of a compound of Sb, Te, Hg or Tl can be too wide as well as too narrow.", "With spin–orbit coupling a gap in r²SCAN+rVV10 is usually too narrow, so it needn't be nearer the real one than the gap without."], "caution": "Some of these results are doubtful; see the notes after them.", "values": {"static_permittivity": 10.8, "electronic_permittivity": 8.91, "ionic_permittivity": 1.85, "refractive_index": 2.99, "principal_refractive_indices": [2.969, 2.969, 3.016], "birefringence": 0.047, "reflectance_below_the_gap": 0.248, "electronic_polarisability_Å3_per_formula_unit": 17.0, "static_permittivity_tensor": [[10.7, 0, 0], [0, 10.7, 0], [0, 0, 10.9]], "electronic_permittivity_tensor": [[8.82, 0, 0], [0, 8.82, 0], [0, 0, 9.1]], "born_charges_e": [{"site": "Al", "mean": 2.08, "tensor": [[2.21, 0, 0], [0, 1.91, 0], [0, 0, 2.11]]}, {"site": "Sb", "mean": -1.75, "tensor": [[-1.59, 0, 0], [0, -1.59, 0], [0, 0, -2.07]]}, {"site": "P", "mean": -2.4, "tensor": [[-2.53, 0, 0], [0, -2.53, 0], [0, 0, -2.16]]}], "infrared_active_frequencies_cm-1": [104, 241, 325, 383, 389], "permittivity_that_each_adds": [0.0, 0.03, 0.14, 0.58, 1.1], "other_optical_frequencies_cm-1": [375], "highest_polar_longitudinal_frequency_cm-1": 426}, "structure": {"cell": {"a": 4.101, "c": 5.823}, "sites": [["Al", "2g", 0, 0.5, 0.2778], ["Sb", "1a", 0, 0, 0], ["P", "1c", 0.5, 0.5, 0.5]], "relaxed_in": "r²SCAN+rVV10", "starting_structure": "a calculated one from the Alexandria database"}, "ground_state": {"method": "r²SCAN+rVV10", "program": "dft", "energy_above_hull_meV_per_atom": 75, "magnetic_order": "none"}, "notes_on_the_results": {"notes": ["The least direct gap is only 0.93 eV in r²SCAN+rVV10, whose gaps are usually too narrow, so the electronic permittivity and the figures that grow with it may be too large. In our tests r²SCAN's ε∞ was 7% above measurement in GaAs, but 29% in Cu₂O, whose band edge has d states.", "Of the 1.85 that the ions add to the mean permittivity, 1.10 comes from the vibration at 389 cm⁻¹ (kinetic energy 51% Al and 48% P) and 0.58 from that at 383 cm⁻¹ (55% Al and 42% P). The lowest vibration that adds 0.1 or more is at 325 cm⁻¹ (81% Al and 16% Sb), and adds 0.14. The polar vibrations' mean frequency, weighted by what each adds and taken over inverse squares, is 381 cm⁻¹.", "The lowest optical vibration's kinetic energy is 42% Al, 34% P and 25% Sb, and the highest one's 51% Al and 48% P."]}, "run_times": {"this_property": ["r²SCAN+rVV10 finite-difference Γ-point phonons with their ground state (4 atoms, 216 k-points): 17 s on 16 vCPUs (AMD EPYC).", "r²SCAN DFPT permittivity and Born charges with their ground state (4 atoms, 216 k-points, 1,000-point k-mesh for the density and further k-points of its own for the field's response): 81 s on 4 vCPUs (AMD EPYC).", "Together these used 9.9 vCPU-minutes."]}}